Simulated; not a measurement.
{"material": "amorphous Al₀.₅Ge₀.₅O₁.₂₇N₀.₃₂ on GaN", "family": "amorphous insulators on GaN and silicon carbide", "design": {"channel": "GaN", "host": "Al", "guest": "Ge", "share": 0.5, "nitrogen": 0.2}, "what": "one periodic stack of amorphous Al₀.₅Ge₀.₅O₁.₂₇N₀.₃₂ and GaN(0001), with two interfaces", "formula": "Al25Ga120Ge25H18N137O71", "method": "Quenched from the melt with the learned potential PET-MAD, and partly relaxed in r²SCAN with the channel's inner planes held. The barriers use this stack's line-up, HSE06 edges for the channel, and dielectric-dependent PBE0 edges for the vibrating glass. The channel is two mirrored halves, whose backs are capped with hydrogen and face each other across a gap.", "check_against_measurements": {"summary": "Barriers for holes were compared with 18 photoemission values from three groups, mostly of simple oxides on GaN. A change of insulator within one group's values was 0.63 eV off, against 1.03 eV for predicting no change, but among the metal oxides alone it was hardly better than predicting no change. Barriers for electrons failed the same check (1.6 eV off, no better than no change), and oxynitrides, the interface's own dipole and the other properties are unchecked.", "properties": {"barrier for holes": {"bar": "missed, with an error in a change of 0.63 eV, where 0.5 was allowed and predicting no change gives 1.03", "least_change_taken_as_resolved": "0.65 eV"}}, "failed": {"barrier for electrons": "an error in a change of 1.63 eV, against a bar of 0.50 and 1.60 for predicting no change"}}, "known_limit": "Against 12 measured cases on GaN and SiC, ten of this method's conduction edges were within about 0.8 eV, as often high as low. MgO's was about 3 eV too low, and that of an oxide of Al and Ti 1.5 eV too high. So a change in the barrier for electrons between insulators was no better than predicting none.", "caveats": ["By our own rule, a cell is partly crystallised if its cations' strongest Bragg peak is over half a perfect crystal's. Glassy ones have 0.15 to 0.4 of it, and some lie between.", "The hybrid's gaps of these glasses can miss those of real films by about 2 eV either way. Silica's is 9.9 eV against a measured 8.9 (Afanas'ev and Stesmans, 2000), and MgO's barriers on GaN are 2.3 eV for holes and 0.1 for electrons, against a measured 1.2 and 2.8 (Supardan and colleagues, 2019)."], "against_photoemission": "This very pair wasn't compared. In the check's Al₂O₃ on GaN, the insulator's conduction edge over the channel's valence edge is 0.13 eV above the median of 3 series of measurements (whose values span 0.8 eV), and the barrier for holes is within 0.1 eV of the median of 2 series of measurements (whose values span 0.8 eV). In the check's Al₀.₆₄Ti₀.₃₆O₁.₆₈ on GaN, the insulator's conduction edge over the channel's valence edge is 1.55 eV above one group's measured value, and the barrier for holes is 0.66 eV above one group's measured value. Nitrogen moves the valence edge, and this design may miss by another amount.", "quench_ps": 13.8, "partly_crystallised": false, "strongest_bragg_peak_of_the_cations": 0.328, "barriers_ev": {"electrons": 1.622, "holes": 0.723}, "r2scan_gap_at_one_k_point_ev": 1.945, "largest_force_left_ev_angstrom": 0.101, "structure_from_learned_potential": {"lattice_angstrom": [[9.567, 5.524, 0.0], [-9.567, 5.524, 0.0], [0.0, 0.0, 48.014]], "sites_fractional": [["Ga", 0.0019, 0.4979, 0.5858], ["Ga", 0.1592, 0.8282, 0.5825], ["Ga", 0.9973, 0.9969, 0.5839], ["Ga", 0.1615, 0.327, 0.5856], ["Ga", 0.3345, 0.6708, 0.5839], ["Ga", 0.3305, 0.1685, 0.5836], ["Ga", 0.5014, 0.5003, 0.5825], ["Ga", 0.6644, 0.8337, 0.5807], ["Ga", 0.5018, 1.0, 0.5842], ["Ga", 0.6646, 0.3324, 0.5837], ["Ga", 0.8318, 0.6698, 0.5876], ["Ga", 0.8318, 0.1679, 0.5832], ["N", 0.1663, 0.6654, 0.5705], ["N", 0.3312, 0.999, 0.5731], ["N", 0.1636, 0.1644, 0.5705], ["N", 0.3303, 0.4987, 0.5732], ["N", 0.4963, 0.8345, 0.5693], ["N", 0.4972, 0.3324, 0.57], ["N", 0.6665, 0.6653, 0.5699], ["N", 0.8338, 0.001, 0.5708], ["N", 0.6638, 0.1656, 0.5697], ["N", 0.8347, 0.5023, 0.573], ["N", 0.996, 0.8314, 0.5702], ["N", 0.0011, 0.3332, 0.5704], ["Ga", 0.1662, 0.6657, 0.5301], ["Ga", 0.3334, 0.9999, 0.5307], ["Ga", 0.166, 0.1666, 0.5302], ["Ga", 0.3324, 0.4995, 0.5309], ["Ga", 0.499, 0.8336, 0.5294], ["Ga", 0.5, 0.3331, 0.5298], ["Ga", 0.6677, 0.6661, 0.5299], ["Ga", 0.8342, 0.0009, 0.53], ["Ga", 0.6664, 0.1666, 0.5298], ["Ga", 0.8343, 0.5012, 0.5315], ["Ga", 0.9985, 0.8325, 0.5301], ["Ga", 0.0005, 0.3339, 0.5303], ["N", 0.0, 0.5, 0.5169], ["N", 0.1667, 0.8333, 0.5169], ["N", 0.0, 0.0, 0.5169], ["N", 0.1667, 0.3333, 0.5169], ["N", 0.3333, 0.6667, 0.5169], ["N", 0.3333, 0.1667, 0.5169], ["N", 0.5, 0.5, 0.5169], ["N", 0.6667, 0.8333, 0.5169], ["N", 0.5, 0.0, 0.5169], ["N", 0.6667, 0.3333, 0.5169], ["N", 0.8333, 0.6667, 0.5169], ["N", 0.8333, 0.1667, 0.5169], ["Ga", 0.0, 0.5, 0.4762], ["Ga", 0.1667, 0.8333, 0.4762], ["Ga", 0.0, 0.0, 0.4762], ["Ga", 0.1667, 0.3333, 0.4762], ["Ga", 0.3333, 0.6667, 0.4762], ["Ga", 0.3333, 0.1667, 0.4762], ["Ga", 0.5, 0.5, 0.4762], ["Ga", 0.6667, 0.8333, 0.4762], ["Ga", 0.5, 0.0, 0.4762], ["Ga", 0.6667, 0.3333, 0.4762], ["Ga", 0.8333, 0.6667, 0.4762], ["Ga", 0.8333, 0.1667, 0.4762], ["N", 0.1667, 0.6667, 0.4629], ["N", 0.3333, 1.0, 0.4629], ["N", 0.1667, 0.1667, 0.4629], ["N", 0.3333, 0.5, 0.4629], ["N", 0.5, 0.8333, 0.4629], ["N", 0.5, 0.3333, 0.4629], ["N", 0.6667, 0.6667, 0.4629], ["N", 0.8333, 1.0, 0.4629], ["N", 0.6667, 0.1667, 0.4629], ["N", 0.8333, 0.5, 0.4629], ["N", 0.0, 0.8333, 0.4629], ["N", 1.0, 0.3333, 0.4629], ["Ga", 0.1667, 0.6667, 0.4221], ["Ga", 0.3333, 1.0, 0.4221], ["Ga", 0.1667, 0.1667, 0.4221], ["Ga", 0.3333, 0.5, 0.4221], ["Ga", 0.5, 0.8333, 0.4221], ["Ga", 0.5, 0.3333, 0.4221], ["Ga", 0.6667, 0.6667, 0.4221], ["Ga", 0.8333, 1.0, 0.4221], ["Ga", 0.6667, 0.1667, 0.4221], ["Ga", 0.8333, 0.5, 0.4221], ["Ga", 0.0, 0.8333, 0.4221], ["Ga", 1.0, 0.3333, 0.4221], ["N", 0.0, 0.5, 0.4088], ["N", 0.1667, 0.8333, 0.4088], ["N", 0.0, 0.0, 0.4088], ["N", 0.1667, 0.3333, 0.4088], ["N", 0.3333, 0.6667, 0.4088], ["N", 0.3333, 0.1667, 0.4088], ["N", 0.5, 0.5, 0.4088], ["N", 0.6667, 0.8333, 0.4088], ["N", 0.5, 0.0, 0.4088], ["N", 0.6667, 0.3333, 0.4088], ["N", 0.8333, 0.6667, 0.4088], ["N", 0.8333, 0.1667, 0.4088], ["Ga", 0.0, 0.5, 0.368], ["Ga", 0.1667, 0.8333, 0.368], ["Ga", 0.0, 0.0, 0.368], ["Ga", 0.1667, 0.3333, 0.368], ["Ga", 0.3333, 0.6667, 0.368], ["Ga", 0.3333, 0.1667, 0.368], ["Ga", 0.5, 0.5, 0.368], ["Ga", 0.6667, 0.8333, 0.368], ["Ga", 0.5, 0.0, 0.368], ["Ga", 0.6667, 0.3333, 0.368], ["Ga", 0.8333, 0.6667, 0.368], ["Ga", 0.8333, 0.1667, 0.368], ["N", 0.1667, 0.6667, 0.3547], ["N", 0.3333, 1.0, 0.3547], ["N", 0.1667, 0.1667, 0.3547], ["N", 0.3333, 0.5, 0.3547], ["N", 0.5, 0.8333, 0.3547], ["N", 0.5, 0.3333, 0.3547], ["N", 0.6667, 0.6667, 0.3547], ["N", 0.8333, 1.0, 0.3547], ["N", 0.6667, 0.1667, 0.3547], ["N", 0.8333, 0.5, 0.3547], ["N", 0.0, 0.8333, 0.3547], ["N", 1.0, 0.3333, 0.3547], ["H", 0.3333, 1.0, 0.3334], ["H", 0.1667, 0.1667, 0.3334], ["H", 0.3333, 0.5, 0.3334], ["H", 0.5, 0.8333, 0.3334], ["H", 0.6667, 0.6667, 0.3334], ["H", 0.6667, 0.1667, 0.3334], ["H", 0.8333, 0.5, 0.3334], ["H", 0.0, 0.8333, 0.3334], ["H", 1.0, 0.3333, 0.3334], ["Ga", 0.0007, 0.5018, 0.9993], ["Ga", 0.1735, 0.8382, 0.9966], ["Ga", 0.0129, 0.0064, 0.0013], ["Ga", 0.172, 0.3426, 0.9994], ["Ga", 0.3351, 0.6681, 0.0009], ["Ga", 0.3446, 0.1733, 0.999], ["Ga", 0.5005, 0.4996, 0.001], ["Ga", 0.6766, 0.8405, 0.0026], ["Ga", 0.5043, 0.0023, 0.9969], ["Ga", 0.6716, 0.3446, 0.0024], ["Ga", 0.8479, 0.6762, 0.0015], ["Ga", 0.8367, 0.174, 0.0006], ["N", 0.1687, 0.6694, 0.0126], ["N", 0.3398, 0.0026, 0.0119], ["N", 0.1789, 0.1786, 0.0126], ["N", 0.3379, 0.5054, 0.0143], ["N", 0.5074, 0.8382, 0.0124], ["N", 0.503, 0.3381, 0.0153], ["N", 0.6729, 0.6711, 0.0114], ["N", 0.8406, 0.0069, 0.013], ["N", 0.6671, 0.1706, 0.0122], ["N", 0.8408, 0.5076, 0.0152], ["N", 0.0122, 0.8403, 0.0147], ["N", 0.0028, 0.3358, 0.0137], ["Ga", 0.166, 0.6673, 0.0533], ["Ga", 0.3336, 0.9998, 0.0529], ["Ga", 0.1696, 0.1694, 0.0535], ["Ga", 0.3333, 0.5002, 0.0544], ["Ga", 0.5002, 0.8343, 0.054], ["Ga", 0.4995, 0.3331, 0.0548], ["Ga", 0.6674, 0.6663, 0.054], ["Ga", 0.8352, 0.0016, 0.0544], ["Ga", 0.6659, 0.1666, 0.0536], ["Ga", 0.835, 0.5009, 0.0548], ["Ga", 0.0027, 0.8342, 0.0544], ["Ga", 0.0009, 0.3343, 0.054], ["N", 0.0, 0.5, 0.0674], ["N", 0.1667, 0.8333, 0.0674], ["N", 0.0, 0.0, 0.0674], ["N", 0.1667, 0.3333, 0.0674], ["N", 0.3333, 0.6667, 0.0674], ["N", 0.3333, 0.1667, 0.0674], ["N", 0.5, 0.5, 0.0674], ["N", 0.6667, 0.8333, 0.0674], ["N", 0.5, 0.0, 0.0674], ["N", 0.6667, 0.3333, 0.0674], ["N", 0.8333, 0.6667, 0.0674], ["N", 0.8333, 0.1667, 0.0674], ["Ga", 0.0, 0.5, 0.1082], ["Ga", 0.1667, 0.8333, 0.1082], ["Ga", 0.0, 0.0, 0.1082], ["Ga", 0.1667, 0.3333, 0.1082], ["Ga", 0.3333, 0.6667, 0.1082], ["Ga", 0.3333, 0.1667, 0.1082], ["Ga", 0.5, 0.5, 0.1082], ["Ga", 0.6667, 0.8333, 0.1082], ["Ga", 0.5, 0.0, 0.1082], ["Ga", 0.6667, 0.3333, 0.1082], ["Ga", 0.8333, 0.6667, 0.1082], ["Ga", 0.8333, 0.1667, 0.1082], ["N", 0.1667, 0.6667, 0.1215], ["N", 0.3333, 1.0, 0.1215], ["N", 0.1667, 0.1667, 0.1215], ["N", 0.3333, 0.5, 0.1215], ["N", 0.5, 0.8333, 0.1215], ["N", 0.5, 0.3333, 0.1215], ["N", 0.6667, 0.6667, 0.1215], ["N", 0.8333, 1.0, 0.1215], ["N", 0.6667, 0.1667, 0.1215], ["N", 0.8333, 0.5, 0.1215], ["N", 0.0, 0.8333, 0.1215], ["N", 1.0, 0.3333, 0.1215], ["Ga", 0.1667, 0.6667, 0.1623], ["Ga", 0.3333, 1.0, 0.1623], ["Ga", 0.1667, 0.1667, 0.1623], ["Ga", 0.3333, 0.5, 0.1623], ["Ga", 0.5, 0.8333, 0.1623], ["Ga", 0.5, 0.3333, 0.1623], ["Ga", 0.6667, 0.6667, 0.1623], ["Ga", 0.8333, 1.0, 0.1623], ["Ga", 0.6667, 0.1667, 0.1623], ["Ga", 0.8333, 0.5, 0.1623], ["Ga", 0.0, 0.8333, 0.1623], ["Ga", 1.0, 0.3333, 0.1623], ["N", 0.0, 0.5, 0.1756], ["N", 0.1667, 0.8333, 0.1756], ["N", 0.0, 0.0, 0.1756], ["N", 0.1667, 0.3333, 0.1756], ["N", 0.3333, 0.6667, 0.1756], ["N", 0.3333, 0.1667, 0.1756], ["N", 0.5, 0.5, 0.1756], ["N", 0.6667, 0.8333, 0.1756], ["N", 0.5, 0.0, 0.1756], ["N", 0.6667, 0.3333, 0.1756], ["N", 0.8333, 0.6667, 0.1756], ["N", 0.8333, 0.1667, 0.1756], ["Ga", 0.0, 0.5, 0.2164], ["Ga", 0.1667, 0.8333, 0.2164], ["Ga", 0.0, 0.0, 0.2164], ["Ga", 0.1667, 0.3333, 0.2164], ["Ga", 0.3333, 0.6667, 0.2164], ["Ga", 0.3333, 0.1667, 0.2164], ["Ga", 0.5, 0.5, 0.2164], ["Ga", 0.6667, 0.8333, 0.2164], ["Ga", 0.5, 0.0, 0.2164], ["Ga", 0.6667, 0.3333, 0.2164], ["Ga", 0.8333, 0.6667, 0.2164], ["Ga", 0.8333, 0.1667, 0.2164], ["N", 0.1667, 0.6667, 0.2297], ["N", 0.3333, 1.0, 0.2297], ["N", 0.1667, 0.1667, 0.2297], ["N", 0.3333, 0.5, 0.2297], ["N", 0.5, 0.8333, 0.2297], ["N", 0.5, 0.3333, 0.2297], ["N", 0.6667, 0.6667, 0.2297], ["N", 0.8333, 1.0, 0.2297], ["N", 0.6667, 0.1667, 0.2297], ["N", 0.8333, 0.5, 0.2297], ["N", 0.0, 0.8333, 0.2297], ["N", 1.0, 0.3333, 0.2297], ["H", 0.3333, 1.0, 0.2509], ["H", 0.1667, 0.1667, 0.2509], ["H", 0.3333, 0.5, 0.2509], ["H", 0.5, 0.8333, 0.2509], ["H", 0.6667, 0.6667, 0.2509], ["H", 0.6667, 0.1667, 0.2509], ["H", 0.8333, 0.5, 0.2509], ["H", 0.0, 0.8333, 0.2509], ["H", 1.0, 0.3333, 0.2509], ["O", 0.383, 0.0275, 0.6921], ["N", 0.6209, 0.2925, 0.6218], ["O", 0.6722, 0.9186, 0.7732], ["O", 0.5558, 0.7033, 0.662], ["Ge", 0.0952, 0.0574, 0.8538], ["O", 0.918, 0.1227, 0.7245], ["Al", 0.5088, 0.8281, 0.6414], ["Ge", 0.9434, 0.1289, 0.6873], ["N", 0.2173, 0.1782, 0.8775], ["Al", 0.5526, 0.8823, 0.7462], ["Al", 0.4542, 0.0979, 0.9377], ["O", 0.6423, 0.0349, 0.7242], ["Al", 0.3808, 0.1919, 0.8893], ["O", 0.0266, 0.9914, 0.6221], ["N", 0.3742, 0.6073, 0.8566], ["N", 0.0516, 0.4948, 0.6243], ["N", 0.6357, 0.627, 0.7626], ["N", 0.4679, 0.5113, 0.8167], ["O", 0.3425, 0.6678, 0.9625], ["O", 0.7142, 0.6741, 0.7005], ["O", 0.4478, 0.4611, 0.9635], ["O", 0.6793, 0.4233, 0.9681], ["O", 0.9653, 0.6323, 0.9193], ["O", 0.9814, 0.777, 0.6771], ["Al", 0.994, 0.3253, 0.9441], ["O", 0.8541, 0.1086, 0.8122], ["O", 0.6978, 0.0912, 0.9082], ["Al", 0.631, 0.6488, 0.9079], ["O", 0.9709, 0.2975, 0.7669], ["Ge", 0.6694, 0.1704, 0.6358], ["Al", 0.5248, 0.4688, 0.7841], ["Ge", 0.3013, 0.4818, 0.8283], ["O", 0.5241, 0.2784, 0.8662], ["Al", 0.8342, 0.3455, 0.6873], ["O", 0.6746, 0.1925, 0.6728], ["O", 0.6045, 0.2631, 0.926], ["O", 0.5314, 0.4991, 0.6218], ["O", 0.3504, 0.3336, 0.774], ["O", 0.1919, 0.3988, 0.7319], ["O", 0.4819, 0.6314, 0.9212], ["O", 0.9164, 0.901, 0.7946], ["O", 0.7887, 0.4163, 0.8817], ["Al", 0.3361, 0.8007, 0.9425], ["Ge", 0.05, 0.9505, 0.7656], ["O", 0.1463, 0.8186, 0.7173], ["O", 0.8109, 0.9619, 0.6778], ["Ge", 0.5296, 0.3762, 0.9429], ["O", 0.9226, 0.8315, 0.7423], ["O", 0.2275, 0.4481, 0.9109], ["O", 0.3095, 0.7402, 0.9086], ["O", 0.3646, 0.0483, 0.9071], ["Al", 0.196, 0.27, 0.9072], ["Ge", 0.2085, 0.7863, 0.7485], ["Al", 0.0624, 0.4352, 0.7426], ["O", 0.5364, 0.9978, 0.6234], ["O", 0.8377, 0.4946, 0.6787], ["O", 0.4196, 0.1972, 0.9629], ["N", 0.7535, 0.5478, 0.8343], ["Ge", 0.2124, 0.8911, 0.6843], ["Ge", 0.1681, 0.666, 0.6377], ["N", 0.8228, 0.7071, 0.6259], ["N", 0.1067, 0.1342, 0.765], ["O", 0.7645, 0.9255, 0.9489], ["O", 0.0994, 0.1474, 0.6754], ["Ge", 0.6617, 0.446, 0.8641], ["Ge", 0.272, 0.5996, 0.8873], ["Al", 0.9497, 0.0045, 0.9369], ["Al", 0.8342, 0.5309, 0.9469], ["Al", 0.5497, 0.0524, 0.6949], ["O", 0.3398, 0.7178, 0.6228], ["O", 0.3839, 0.8422, 0.752], ["O", 0.7314, 0.8194, 0.8942], ["Al", 0.6492, 0.6762, 0.6356], ["O", 0.5426, 0.9112, 0.6749], ["N", 0.8308, 0.1957, 0.6215], ["N", 0.9754, 0.8553, 0.8522], ["O", 0.1136, 0.6043, 0.7524], ["O", 0.9507, 0.4636, 0.9623], ["Al", 0.7048, 0.3543, 0.7458], ["O", 0.0321, 0.1847, 0.9259], ["O", 0.917, 0.3599, 0.9144], ["O", 0.6209, 0.8019, 0.6172], ["N", 0.5102, 0.9783, 0.9555], ["O", 0.104, 0.7698, 0.6202], ["N", 0.202, 0.8411, 0.9569], ["Al", 0.851, 0.6324, 0.6973], ["Al", 0.5542, 0.6378, 0.8449], ["Al", 0.9689, 0.5163, 0.8944], ["O", 0.9409, 0.0681, 0.8638], ["O", 0.1822, 0.1017, 0.8206], ["O", 0.8789, 0.3509, 0.7239], ["Al", 0.645, 0.832, 0.6879], ["O", 0.8139, 0.5477, 0.7346], ["O", 0.3253, 0.2099, 0.6221], ["Ge", 0.7739, 0.9378, 0.8019], ["O", 0.0427, 0.9979, 0.9653], ["O", 0.169, 0.8909, 0.7716], ["N", 0.1436, 0.3459, 0.8135], ["O", 0.1646, 0.3896, 0.9623], ["Ge", 0.0435, 0.8056, 0.9391], ["O", 0.8847, 0.3885, 0.8148], ["O", 0.1783, 0.9734, 0.6553], ["O", 0.9923, 0.8957, 0.9169], ["O", 0.3846, 0.3142, 0.9169], ["O", 0.2213, 0.7428, 0.6699], ["O", 0.5577, 0.7609, 0.7212], ["N", 0.9018, 0.6579, 0.7915], ["Ge", 0.8008, 0.4759, 0.8051], ["Ge", 0.5823, 0.6125, 0.7263], ["Ge", 0.9925, 0.8278, 0.6415], ["N", 0.7176, 0.8037, 0.8318], ["Ge", 0.6895, 0.0297, 0.9418], ["O", 0.4595, 0.3297, 0.6705], ["Al", 0.9504, 0.2843, 0.8033], ["O", 0.107, 0.5519, 0.8735], ["O", 0.5918, 0.2734, 0.7181], ["O", 0.4562, 0.4392, 0.7219], ["Al", 0.1608, 0.1309, 0.6434], ["Ge", 0.4962, 0.3323, 0.6366], ["O", 0.6782, 0.5334, 0.9254], ["N", 0.9605, 0.295, 0.6747], ["Ge", 0.8147, 0.1784, 0.7427], ["O", 0.7121, 0.2183, 0.7643], ["Al", 0.736, 0.2639, 0.9048], ["Al", 0.4513, 0.2872, 0.7054], ["Ge", 0.8172, 0.6703, 0.7597], ["Ge", 0.2378, 0.2749, 0.7403], ["Ge", 0.1932, 0.2261, 0.7967], ["Al", 0.3431, 0.5245, 0.9435], ["O", 0.2842, 0.1794, 0.7195], ["O", 0.8311, 0.1829, 0.9613], ["O", 0.6495, 0.4001, 0.7809], ["O", 0.6034, 0.5665, 0.8739], ["Ge", 0.9968, 0.3194, 0.6383], ["O", 0.1237, 0.276, 0.624], ["Ge", 0.8312, 0.8866, 0.8649], ["Ge", 0.8723, 0.7449, 0.8225], ["O", 0.8967, 0.6964, 0.9638]]}, "structure_after_r2scan": {"lattice_angstrom": [[9.567, 5.524, 0.0], [-9.567, 5.524, 0.0], [0.0, 0.0, 48.014]], "sites_fractional": [["Ga", 0.0006, 0.4956, 0.5861], ["Ga", 0.158, 0.8263, 0.583], ["Ga", 0.9964, 0.995, 0.5843], ["Ga", 0.1594, 0.3247, 0.586], ["Ga", 0.3331, 0.6688, 0.5843], ["Ga", 0.3281, 0.1657, 0.5838], ["Ga", 0.4995, 0.4972, 0.5826], ["Ga", 0.6628, 0.8311, 0.5808], ["Ga", 0.5005, 0.9974, 0.5846], ["Ga", 0.6622, 0.3291, 0.5844], ["Ga", 0.8309, 0.6679, 0.5873], ["Ga", 0.83, 0.166, 0.5835], ["N", 0.1651, 0.6636, 0.5708], ["N", 0.33, 0.9969, 0.5732], ["N", 0.1621, 0.1629, 0.5706], ["N", 0.3289, 0.4968, 0.5733], ["N", 0.4948, 0.8323, 0.5694], ["N", 0.4956, 0.3298, 0.5701], ["N", 0.6647, 0.6626, 0.5699], ["N", 0.8325, 0.999, 0.571], ["N", 0.662, 0.1633, 0.5699], ["N", 0.8328, 0.4991, 0.5732], ["N", 0.9956, 0.83, 0.5703], ["N", 0.9997, 0.3313, 0.5705], ["Ga", 0.1661, 0.6656, 0.5303], ["Ga", 0.3333, 0.9997, 0.5309], ["Ga", 0.1658, 0.1665, 0.5303], ["Ga", 0.3321, 0.4993, 0.5311], ["Ga", 0.4988, 0.8335, 0.5295], ["Ga", 0.4999, 0.3329, 0.5299], ["Ga", 0.6675, 0.6658, 0.5299], ["Ga", 0.8342, 0.0007, 0.5302], ["Ga", 0.6661, 0.1664, 0.53], ["Ga", 0.8339, 0.5007, 0.5316], ["Ga", 0.9986, 0.8325, 0.5302], ["Ga", 0.0004, 0.3337, 0.5305], ["N", 0.0, 0.5, 0.5169], ["N", 0.1667, 0.8333, 0.5169], ["N", 0.0, 0.0, 0.5169], ["N", 0.1667, 0.3333, 0.5169], ["N", 0.3333, 0.6667, 0.5169], ["N", 0.3333, 0.1667, 0.5169], ["N", 0.5, 0.5, 0.5169], ["N", 0.6667, 0.8333, 0.5169], ["N", 0.5, 0.0, 0.5169], ["N", 0.6667, 0.3333, 0.5169], ["N", 0.8333, 0.6667, 0.5169], ["N", 0.8333, 0.1667, 0.5169], ["Ga", 0.0, 0.5, 0.4762], ["Ga", 0.1667, 0.8333, 0.4762], ["Ga", 0.0, 0.0, 0.4762], ["Ga", 0.1667, 0.3333, 0.4762], ["Ga", 0.3333, 0.6667, 0.4762], ["Ga", 0.3333, 0.1667, 0.4762], ["Ga", 0.5, 0.5, 0.4762], ["Ga", 0.6667, 0.8333, 0.4762], ["Ga", 0.5, 0.0, 0.4762], ["Ga", 0.6667, 0.3333, 0.4762], ["Ga", 0.8333, 0.6667, 0.4762], ["Ga", 0.8333, 0.1667, 0.4762], ["N", 0.1667, 0.6667, 0.4629], ["N", 0.3333, 1.0, 0.4629], ["N", 0.1667, 0.1667, 0.4629], ["N", 0.3333, 0.5, 0.4629], ["N", 0.5, 0.8333, 0.4629], ["N", 0.5, 0.3333, 0.4629], ["N", 0.6667, 0.6667, 0.4629], ["N", 0.8333, 1.0, 0.4629], ["N", 0.6667, 0.1667, 0.4629], ["N", 0.8333, 0.5, 0.4629], ["N", 0.0, 0.8333, 0.4629], ["N", 1.0, 0.3333, 0.4629], ["Ga", 0.1667, 0.6667, 0.4221], ["Ga", 0.3333, 1.0, 0.4221], ["Ga", 0.1667, 0.1667, 0.4221], ["Ga", 0.3333, 0.5, 0.4221], ["Ga", 0.5, 0.8333, 0.4221], ["Ga", 0.5, 0.3333, 0.4221], ["Ga", 0.6667, 0.6667, 0.4221], ["Ga", 0.8333, 1.0, 0.4221], ["Ga", 0.6667, 0.1667, 0.4221], ["Ga", 0.8333, 0.5, 0.4221], ["Ga", 0.0, 0.8333, 0.4221], ["Ga", 1.0, 0.3333, 0.4221], ["N", 0.0, 0.5, 0.4088], ["N", 0.1667, 0.8333, 0.4088], ["N", 0.0, 0.0, 0.4088], ["N", 0.1667, 0.3333, 0.4088], ["N", 0.3333, 0.6667, 0.4088], ["N", 0.3333, 0.1667, 0.4088], ["N", 0.5, 0.5, 0.4088], ["N", 0.6667, 0.8333, 0.4088], ["N", 0.5, 0.0, 0.4088], ["N", 0.6667, 0.3333, 0.4088], ["N", 0.8333, 0.6667, 0.4088], ["N", 0.8333, 0.1667, 0.4088], ["Ga", 0.0, 0.5, 0.368], ["Ga", 0.1667, 0.8333, 0.368], ["Ga", 0.0, 0.0, 0.368], ["Ga", 0.1667, 0.3333, 0.368], ["Ga", 0.3333, 0.6667, 0.368], ["Ga", 0.3333, 0.1667, 0.368], ["Ga", 0.5, 0.5, 0.368], ["Ga", 0.6667, 0.8333, 0.368], ["Ga", 0.5, 0.0, 0.368], ["Ga", 0.6667, 0.3333, 0.368], ["Ga", 0.8333, 0.6667, 0.368], ["Ga", 0.8333, 0.1667, 0.368], ["N", 0.1667, 0.6667, 0.3547], ["N", 0.3333, 1.0, 0.3547], ["N", 0.1667, 0.1667, 0.3547], ["N", 0.3333, 0.5, 0.3547], ["N", 0.5, 0.8333, 0.3547], ["N", 0.5, 0.3333, 0.3547], ["N", 0.6667, 0.6667, 0.3547], ["N", 0.8333, 1.0, 0.3547], ["N", 0.6667, 0.1667, 0.3547], ["N", 0.8333, 0.5, 0.3547], ["N", 0.0, 0.8333, 0.3547], ["N", 1.0, 0.3333, 0.3547], ["H", 0.3333, 1.0, 0.3334], ["H", 0.1667, 0.1667, 0.3334], ["H", 0.3333, 0.5, 0.3334], ["H", 0.5, 0.8333, 0.3334], ["H", 0.6667, 0.6667, 0.3334], ["H", 0.6667, 0.1667, 0.3334], ["H", 0.8333, 0.5, 0.3334], ["H", 0.0, 0.8333, 0.3334], ["H", 1.0, 0.3333, 0.3334], ["Ga", 0.9983, 0.4993, 0.9995], ["Ga", 0.169, 0.8353, 0.9968], ["Ga", 0.0091, 0.0046, 0.0022], ["Ga", 0.1685, 0.3393, 0.9998], ["Ga", 0.3339, 0.6664, 0.0011], ["Ga", 0.3408, 0.1709, 0.9998], ["Ga", 0.4978, 0.498, 0.0009], ["Ga", 0.6783, 0.8424, 0.9983], ["Ga", 0.4983, 0.9981, 0.9976], ["Ga", 0.6683, 0.341, 0.0026], ["Ga", 0.8442, 0.6739, 0.0017], ["Ga", 0.8331, 0.1709, 0.0013], ["N", 0.1667, 0.6676, 0.0126], ["N", 0.3353, 0.9997, 0.0124], ["N", 0.176, 0.1761, 0.013], ["N", 0.335, 0.5029, 0.0144], ["N", 0.5076, 0.8362, 0.0118], ["N", 0.5008, 0.3365, 0.0153], ["N", 0.6704, 0.6713, 0.0107], ["N", 0.8378, 0.005, 0.0134], ["N", 0.6631, 0.1672, 0.0125], ["N", 0.8376, 0.5051, 0.0151], ["N", 0.0087, 0.8375, 0.0148], ["N", 0.9999, 0.3338, 0.0139], ["Ga", 0.1657, 0.6671, 0.0534], ["Ga", 0.3331, 0.9993, 0.0532], ["Ga", 0.1691, 0.1691, 0.0538], ["Ga", 0.333, 0.5, 0.0544], ["Ga", 0.5014, 0.8342, 0.0534], ["Ga", 0.4994, 0.3333, 0.0549], ["Ga", 0.6671, 0.6675, 0.0534], ["Ga", 0.8337, 0.0004, 0.0542], ["Ga", 0.6652, 0.1661, 0.0538], ["Ga", 0.8346, 0.5008, 0.0548], ["Ga", 0.0024, 0.8337, 0.0545], ["Ga", 0.0004, 0.334, 0.0542], ["N", 0.0, 0.5, 0.0674], ["N", 0.1667, 0.8333, 0.0674], ["N", 0.0, 0.0, 0.0674], ["N", 0.1667, 0.3333, 0.0674], ["N", 0.3333, 0.6667, 0.0674], ["N", 0.3333, 0.1667, 0.0674], ["N", 0.5, 0.5, 0.0674], ["N", 0.6667, 0.8333, 0.0674], ["N", 0.5, 0.0, 0.0674], ["N", 0.6667, 0.3333, 0.0674], ["N", 0.8333, 0.6667, 0.0674], ["N", 0.8333, 0.1667, 0.0674], ["Ga", 0.0, 0.5, 0.1082], ["Ga", 0.1667, 0.8333, 0.1082], ["Ga", 0.0, 0.0, 0.1082], ["Ga", 0.1667, 0.3333, 0.1082], ["Ga", 0.3333, 0.6667, 0.1082], ["Ga", 0.3333, 0.1667, 0.1082], ["Ga", 0.5, 0.5, 0.1082], ["Ga", 0.6667, 0.8333, 0.1082], ["Ga", 0.5, 0.0, 0.1082], ["Ga", 0.6667, 0.3333, 0.1082], ["Ga", 0.8333, 0.6667, 0.1082], ["Ga", 0.8333, 0.1667, 0.1082], ["N", 0.1667, 0.6667, 0.1215], ["N", 0.3333, 1.0, 0.1215], ["N", 0.1667, 0.1667, 0.1215], ["N", 0.3333, 0.5, 0.1215], ["N", 0.5, 0.8333, 0.1215], ["N", 0.5, 0.3333, 0.1215], ["N", 0.6667, 0.6667, 0.1215], ["N", 0.8333, 1.0, 0.1215], ["N", 0.6667, 0.1667, 0.1215], ["N", 0.8333, 0.5, 0.1215], ["N", 0.0, 0.8333, 0.1215], ["N", 1.0, 0.3333, 0.1215], ["Ga", 0.1667, 0.6667, 0.1623], ["Ga", 0.3333, 1.0, 0.1623], ["Ga", 0.1667, 0.1667, 0.1623], ["Ga", 0.3333, 0.5, 0.1623], ["Ga", 0.5, 0.8333, 0.1623], ["Ga", 0.5, 0.3333, 0.1623], ["Ga", 0.6667, 0.6667, 0.1623], ["Ga", 0.8333, 1.0, 0.1623], ["Ga", 0.6667, 0.1667, 0.1623], ["Ga", 0.8333, 0.5, 0.1623], ["Ga", 0.0, 0.8333, 0.1623], ["Ga", 1.0, 0.3333, 0.1623], ["N", 0.0, 0.5, 0.1756], ["N", 0.1667, 0.8333, 0.1756], ["N", 0.0, 0.0, 0.1756], ["N", 0.1667, 0.3333, 0.1756], ["N", 0.3333, 0.6667, 0.1756], ["N", 0.3333, 0.1667, 0.1756], ["N", 0.5, 0.5, 0.1756], ["N", 0.6667, 0.8333, 0.1756], ["N", 0.5, 0.0, 0.1756], ["N", 0.6667, 0.3333, 0.1756], ["N", 0.8333, 0.6667, 0.1756], ["N", 0.8333, 0.1667, 0.1756], ["Ga", 0.0, 0.5, 0.2164], ["Ga", 0.1667, 0.8333, 0.2164], ["Ga", 0.0, 0.0, 0.2164], ["Ga", 0.1667, 0.3333, 0.2164], ["Ga", 0.3333, 0.6667, 0.2164], ["Ga", 0.3333, 0.1667, 0.2164], ["Ga", 0.5, 0.5, 0.2164], ["Ga", 0.6667, 0.8333, 0.2164], ["Ga", 0.5, 0.0, 0.2164], ["Ga", 0.6667, 0.3333, 0.2164], ["Ga", 0.8333, 0.6667, 0.2164], ["Ga", 0.8333, 0.1667, 0.2164], ["N", 0.1667, 0.6667, 0.2297], ["N", 0.3333, 1.0, 0.2297], ["N", 0.1667, 0.1667, 0.2297], ["N", 0.3333, 0.5, 0.2297], ["N", 0.5, 0.8333, 0.2297], ["N", 0.5, 0.3333, 0.2297], ["N", 0.6667, 0.6667, 0.2297], ["N", 0.8333, 1.0, 0.2297], ["N", 0.6667, 0.1667, 0.2297], ["N", 0.8333, 0.5, 0.2297], ["N", 0.0, 0.8333, 0.2297], ["N", 1.0, 0.3333, 0.2297], ["H", 0.3333, 1.0, 0.2509], ["H", 0.1667, 0.1667, 0.2509], ["H", 0.3333, 0.5, 0.2509], ["H", 0.5, 0.8333, 0.2509], ["H", 0.6667, 0.6667, 0.2509], ["H", 0.6667, 0.1667, 0.2509], ["H", 0.8333, 0.5, 0.2509], ["H", 0.0, 0.8333, 0.2509], ["H", 1.0, 0.3333, 0.2509], ["O", 0.3775, 0.015, 0.6926], ["N", 0.6145, 0.2849, 0.6224], ["O", 0.6506, 0.9008, 0.7753], ["O", 0.5548, 0.6955, 0.662], ["Ge", 0.0775, 0.0454, 0.8547], ["O", 0.9092, 0.1183, 0.7247], ["Al", 0.5085, 0.8209, 0.6419], ["Ge", 0.9364, 0.1245, 0.6876], ["N", 0.1998, 0.1681, 0.8782], ["Al", 0.5416, 0.8776, 0.7471], ["Al", 0.4298, 0.0819, 0.9381], ["O", 0.6338, 0.0302, 0.7251], ["Al", 0.3628, 0.1803, 0.8897], ["O", 0.0254, 0.988, 0.6223], ["N", 0.3567, 0.593, 0.8575], ["N", 0.0499, 0.4927, 0.6246], ["N", 0.6193, 0.6137, 0.7636], ["N", 0.4514, 0.4969, 0.8179], ["O", 0.3317, 0.6572, 0.9627], ["O", 0.7045, 0.6742, 0.7022], ["O", 0.4408, 0.4531, 0.9639], ["O", 0.6716, 0.4071, 0.9673], ["O", 0.9539, 0.6218, 0.9194], ["O", 0.9674, 0.7657, 0.6775], ["Al", 0.9835, 0.3167, 0.9445], ["O", 0.8386, 0.0978, 0.8124], ["O", 0.6878, 0.0787, 0.9095], ["Al", 0.6166, 0.6367, 0.9086], ["O", 0.9604, 0.2914, 0.7677], ["Ge", 0.6656, 0.1644, 0.6364], ["Al", 0.5079, 0.4561, 0.7851], ["Ge", 0.2847, 0.466, 0.8296], ["O", 0.5048, 0.2683, 0.8664], ["Al", 0.8251, 0.3403, 0.6878], ["O", 0.6667, 0.1835, 0.6735], ["O", 0.5822, 0.2452, 0.9254], ["O", 0.5286, 0.4923, 0.6219], ["O", 0.333, 0.3223, 0.7749], ["O", 0.1787, 0.3878, 0.7327], ["O", 0.4663, 0.6181, 0.9213], ["O", 0.8997, 0.8884, 0.7963], ["O", 0.77, 0.4015, 0.8826], ["Al", 0.3244, 0.7891, 0.9428], ["Ge", 0.0328, 0.9379, 0.7672], ["O", 0.1346, 0.8141, 0.7184], ["O", 0.8075, 0.9556, 0.6782], ["Ge", 0.5178, 0.3641, 0.943], ["O", 0.9057, 0.8226, 0.7436], ["O", 0.2096, 0.4361, 0.9116], ["O", 0.2958, 0.7297, 0.9089], ["O", 0.342, 0.0345, 0.9074], ["Al", 0.1798, 0.2583, 0.908], ["Ge", 0.1966, 0.78, 0.7495], ["Al", 0.0521, 0.4286, 0.7431], ["O", 0.5352, 0.9918, 0.6237], ["O", 0.817, 0.484, 0.6795], ["O", 0.4054, 0.188, 0.9632], ["N", 0.7409, 0.5361, 0.8354], ["Ge", 0.2059, 0.884, 0.6856], ["Ge", 0.1659, 0.6636, 0.6382], ["N", 0.8213, 0.7035, 0.6256], ["N", 0.0903, 0.1211, 0.766], ["O", 0.7441, 0.9123, 0.9539], ["O", 0.0942, 0.1475, 0.6756], ["Ge", 0.6449, 0.4344, 0.8647], ["Ge", 0.2557, 0.5872, 0.8879], ["Al", 0.935, 0.9927, 0.938], ["Al", 0.8265, 0.5204, 0.9473], ["Al", 0.5427, 0.0383, 0.6947], ["O", 0.3376, 0.7145, 0.6235], ["O", 0.3726, 0.8384, 0.7528], ["O", 0.7213, 0.8115, 0.8969], ["Al", 0.6472, 0.6696, 0.6354], ["O", 0.5404, 0.9006, 0.6752], ["N", 0.8279, 0.195, 0.6217], ["N", 0.9591, 0.8428, 0.8537], ["O", 0.1051, 0.598, 0.7529], ["O", 0.9471, 0.458, 0.9626], ["Al", 0.6896, 0.3483, 0.7469], ["O", 0.0143, 0.172, 0.9266], ["O", 0.8996, 0.3491, 0.9155], ["O", 0.6173, 0.7945, 0.6171], ["N", 0.4957, 0.9698, 0.9561], ["O", 0.105, 0.7699, 0.6207], ["N", 0.1946, 0.8368, 0.9568], ["Al", 0.8362, 0.6246, 0.6979], ["Al", 0.5368, 0.6266, 0.8456], ["Al", 0.9514, 0.5022, 0.8945], ["O", 0.9222, 0.0549, 0.8642], ["O", 0.1644, 0.0881, 0.8214], ["O", 0.8735, 0.3468, 0.7239], ["Al", 0.6442, 0.8196, 0.6888], ["O", 0.8013, 0.5402, 0.7354], ["O", 0.3197, 0.2028, 0.6222], ["Ge", 0.7567, 0.9253, 0.8034], ["O", 0.0296, 0.9913, 0.9661], ["O", 0.1526, 0.8791, 0.7731], ["N", 0.1268, 0.332, 0.8148], ["O", 0.1556, 0.3775, 0.9624], ["Ge", 0.0332, 0.7942, 0.9389], ["O", 0.8676, 0.3749, 0.816], ["O", 0.1692, 0.967, 0.6572], ["O", 0.9769, 0.8839, 0.9179], ["O", 0.3688, 0.3031, 0.9175], ["O", 0.2106, 0.7337, 0.6711], ["O", 0.5465, 0.7565, 0.7219], ["N", 0.8857, 0.646, 0.7925], ["Ge", 0.7862, 0.4644, 0.806], ["Ge", 0.5679, 0.607, 0.7277], ["Ge", 0.9879, 0.8232, 0.6423], ["N", 0.7001, 0.7924, 0.8334], ["Ge", 0.6753, 0.0222, 0.9435], ["O", 0.4433, 0.3148, 0.6707], ["Al", 0.9356, 0.2734, 0.804], ["O", 0.0905, 0.5389, 0.874], ["O", 0.5798, 0.2737, 0.7191], ["O", 0.4425, 0.4377, 0.7209], ["Al", 0.1568, 0.1268, 0.6441], ["Ge", 0.4898, 0.3247, 0.6372], ["O", 0.6653, 0.522, 0.9257], ["N", 0.953, 0.2913, 0.675], ["Ge", 0.8071, 0.1763, 0.7429], ["O", 0.7035, 0.215, 0.7646], ["Al", 0.7192, 0.2501, 0.9056], ["Al", 0.4403, 0.286, 0.7062], ["Ge", 0.8021, 0.6604, 0.7608], ["Ge", 0.2189, 0.2601, 0.7414], ["Ge", 0.1762, 0.213, 0.7977], ["Al", 0.3306, 0.5117, 0.944], ["O", 0.2747, 0.1726, 0.7205], ["O", 0.8201, 0.1752, 0.962], ["O", 0.6341, 0.3896, 0.7822], ["O", 0.5915, 0.5589, 0.8745], ["Ge", 0.9937, 0.3171, 0.6388], ["O", 0.1198, 0.2731, 0.6242], ["Ge", 0.8139, 0.8732, 0.8664], ["Ge", 0.8573, 0.7324, 0.8237], ["O", 0.8885, 0.6864, 0.9639]]}, "definitions": "The barrier for holes is the channel's valence edge less the insulator's, and that for electrons is the insulator's conduction edge less the channel's. By our own rule, the glass's valence edge passes over one filled level for every 20 anions, which in oxides usually puts it 0.2 to 0.7 eV under the highest, and with nitrogen can put it further. Its conduction edge passes over up to as many empty levels that are spread over fewer than ten atoms.", "run_times": ["r²SCAN and HSE06 on the channel's crystal (4 atoms): 11 s on 16 vCPUs (Intel Xeon).", "melt, quench and vibrations of the glass with PET-MAD, 6 runs (119 atoms): 2,036 to 2,453 s each on 4 vCPUs (AMD EPYC).", "r²SCAN relaxation of the glass in the DFT code, 6 runs (119 atoms): 156 to 549 s each on 16 vCPUs (AMD EPYC, Intel Xeon).", "levels of the glass in the DFT code, once with HSE06 and twice with dielectric-dependent PBE0, 6 runs (119 atoms): 254 to 769 s each on 16 vCPUs (AMD EPYC, Intel Xeon).", "melt and quench of the insulator on the channel with PET-MAD, 10 runs (306 atoms): 815 to 2,734 s each on 16 vCPUs (AMD EPYC, Intel Xeon).", "r²SCAN relaxation of the stack in the DFT code, 10 runs (396 atoms): 399 to 2,126 s each on 16 vCPUs (AMD EPYC, Intel Xeon)."]}